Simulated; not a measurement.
{"material": "amorphous Zr₂Al₂O₇", "defect": "Cr in place of Al", "method": "These results are calculated by density functional theory, in the hybrid HSE06 unless a key names another functional. The film is modelled by 6 periodic cells, with no surface, which were chosen from 8 for a low energy and a wide gap. First the learned potential PET-MAD-S 1.6 quenched them from the melt at about 60 K/ps, with springs to keep hot anions from pairing. r²SCAN then aged each by keeping whichever of over 100 local disturbances lowered it, and r²SCAN+rVV10 relaxed it to zero stress. Plain r²SCAN then relaxed its atoms once more. Each site is a random Al atom of a cell. The film only relaxes about the defect, and isn't melted or annealed with it, so an impurity that was there during growth may be bonded otherwise. Our plane-wave PAW DFT code relaxed each charge at fixed volume and spin, first in r²SCAN (500 eV) from distorted starts and from the neighbouring charges' structures, and then in HSE06 (450 eV) from the best of those, and at some sites also from the bond that two holes make in the cell with nothing added, at Γ. Spin–orbit coupling and zero-point motion are left out. Charged cells have Kumagai and Oba's correction, and vertical levels that of Gake et al., both in our own code, with the film's dielectric constants from perturbation theory in r²SCAN, at Γ in one to three of its cells. A carrier that is trapped away from the defect gets a point charge of its own, even in a neutral cell. Where such a neutral has one pair and no spin, the defect's point charge is shifted by the dipole of the ions' moves. With a distant carrier the correction is rough, and can be off by more than the error stated below.", "known_error": "In our tests, mostly on vacancies, H and main-group guests in oxides and nitrides, a site's thermodynamic level in HSE06 moved by 0.05 eV in VASP at the same structures (root mean square), by 0.2 in a cell four times as large, and by 0.2 with 60% more starts, which moved a mean of six sites by 0.1. Most hardly moved, and a few by 1 eV or more. Those starts moved HSE06's vertical levels by 0.4 eV, and formation energies in both HSE06 and r²SCAN by 0.2, apart from two sites in Si₃N₄. Where we compared them, HSE06's gaps of such cells lay from about 1.5 eV under measured ones (SiO₂ and AlN) to about 1 over (Nb₂O₅), so whether a level near an edge is in a real film's gap isn't settled.", "check_against_measurements": "In HSE06, eleven vertical levels in amorphous oxides were 0.9 eV from measured absorption, photoemission and detrapping energies (root mean square), which misses our bar of 0.6, though an absorption also has the attraction that these leave out. The error in a change was 1.2 eV, against 2.1 for predicting none. HSE06's thermodynamic levels in two silicate glasses failed against redox potentials in melts: under 80% of pairs were in order, and changes were worse than predicting none. A melt compensates each charge and these cells don't, and the errors follow the defect's charge, by about 1 eV for each unit.", "definitions": "A level is the Fermi level at which two relaxed charges are equal in energy, whatever barrier lies between them. A vertical level keeps the atoms of its first charge, and has no attraction between electron and hole. Each method's edges are its own highest filled and lowest empty levels of the same cell with nothing added. They can be tail states, and they and the film's own traps can lie on the miscoordinated atoms that a fast quench leaves. U is the level at which a charge gains an electron less that at which it loses one. It is given only at sites where every carrier is on or beside the defect, and the spin on the Cr changes in both steps with no bond between anions made or broken, so its mean needn't be the difference of the mean levels. A carrier counts as spread if under about half of it lies in a sphere of 15 atoms' volume. So small a cell can't hold a shallow, hydrogen-like state. A state with no unpaired electron is spin-restricted. Some vertical levels' final states were also tried with two unpaired electrons, of parallel or opposed spins, and the lowest that is on or beside the defect counts. Each method has its own state of each charge, which is the lowest that it found before any correction, except that one with a spread carrier has to be 0.7 eV lower to count, and one with a carrier trapped elsewhere 0.5 eV. Charges that weren't tried can be lower, as the film itself can trap further carriers. A bond is any contact within 0.45 Å of the covalent radii's sum that no third atom bridges at over 80°. But two cations, or two anions, that have two N or O neighbours in common count as bonded only if they share a filled orbital near the gap. Formation energies have the Fermi level at the method's own valence edge, and exchange atoms with bcc Cr and fcc Al. They leave out what the glass itself gained, where undoing the defect shows a gain. If the Cr held all the change, its formal valence would be the charge plus 3. An atom's spin or share is that in its Voronoi cell. Where a state lists contacts between the film's cations, two that have an N or O neighbour in common appear only if they share a filled orbital near the gap. A real bond can be missing from that list.", "charges_tried": ["+3", "+2", "+1", "0", "−1"], "site": "6 of 6", "place_angstrom": [2.95, 0.6, 6.79], "bonds_of_the_Al_that_was_there_in_r2scan": "O at 1.78, O at 1.80, O at 1.83, O at 1.87, O at 1.98 Å", "the_host_cells_atoms_by_number_of_bonds_in_r2scan": {"Al": {"4": 12, "5": 7, "6": 1}, "O": {"2": 2, "3": 62, "4": 5, "5": 1}, "Zr": {"5": 2, "6": 11, "7": 6, "8": 1}}, "structure_before_relaxing_made_from_the_r2scan_host": {"lattice_angstrom": [[11.048, -0.117, -0.36], [-0.117, 11.041, 0.111], [-0.36, 0.111, 11.042]], "positions_angstrom": {"Al1": [9.02, 8.22, 4.74], "Al2": [2.65, 10.62, 2.35], "Al3": [5.67, 11.03, 6.75], "Al4": [3.94, 6.44, 6.28], "Al5": [9.62, 8.71, 8.34], "Al6": [8.91, 4.61, 0.63], "Al7": [7.13, 10.67, 3.68], "Al8": [0.46, 10.47, 6.82], "Al9": [2.37, 8.99, 0.42], "Al10": [9.7, 0.18, 9.19], "Al11": [9.42, 9.19, 0.56], "Al12": [5.94, 4.72, 7.82], "Al13": [8.61, 5.56, 3.72], "Al14": [5.96, 3.73, -0.02], "Al15": [3.17, 3.67, 6.39], "Al16": [4.29, 1.49, 4.34], "Al17": [1.43, 1.29, 10.84], "Al18": [8.94, 4.15, 6.28], "Al19": [6.25, 3.6, 3.49], "O20": [9.26, 1.82, 7.86], "O21": [4.35, 4.64, -0.03], "O22": [7.74, 8.59, 0.64], "O23": [0.22, 1.42, 3.34], "O24": [2.82, 5.28, 5.41], "O25": [0.23, 1.05, 9.61], "O26": [1.49, 5.88, 9.6], "O27": [1.78, 10.68, 0.77], "O28": [10.72, 8.59, 4.51], "O29": [8.55, 9.6, 3.78], "O30": [1.68, 7.55, 1.0], "O31": [3.62, 2.22, 7.44], "O32": [5.72, 3.59, 1.79], "O33": [7.41, 3.96, 7.15], "O34": [0.45, 3.9, 3.93], "O35": [10.13, 4.37, 7.55], "O36": [9.65, 5.37, 5.15], "O37": [1.59, 2.4, 1.07], "O38": [5.91, 9.32, 3.54], "O39": [2.02, 10.0, 6.14], "O40": [4.87, 10.57, 10.47], "O41": [3.09, 2.7, 4.82], "O42": [5.23, 8.0, 10.44], "O43": [5.68, 3.58, 9.15], "O44": [5.26, 7.21, 1.98], "O45": [4.41, 4.82, 7.06], "O46": [6.75, -0.06, 1.81], "O47": [1.39, 3.78, 6.79], "O48": [5.86, 2.08, 4.12], "O49": [8.96, 2.95, 1.48], "O50": [6.36, 1.15, 7.88], "O51": [6.65, 2.02, -0.24], "O52": [7.15, 5.06, 0.29], "O53": [8.7, 8.13, 6.46], "O54": [7.9, 3.97, 3.88], "O55": [1.0, 6.65, 3.8], "O56": [8.74, 3.92, 9.99], "O57": [5.43, 5.19, 3.74], "O58": [5.74, 6.82, 6.0], "O59": [4.36, 0.34, 5.65], "O60": [9.51, 10.76, 1.37], "O61": [3.49, 7.51, 7.73], "O62": [1.48, 9.86, 3.4], "O63": [1.16, 7.09, 6.46], "O64": [2.97, 2.02, 10.27], "O65": [9.52, 2.61, 5.52], "O66": [2.39, 8.85, 9.79], "O67": [6.97, 10.97, 5.52], "O68": [7.81, 7.06, 4.05], "O69": [10.34, 8.38, 1.8], "O70": [2.74, 4.47, 2.14], "O71": [0.64, 3.54, 9.71], "O72": [1.23, 1.02, 7.15], "O73": [7.97, 8.18, 8.98], "O74": [3.69, 7.66, 4.8], "O75": [0.21, 9.27, 8.04], "O76": [6.46, 6.23, 8.55], "O77": [0.48, 5.0, 0.7], "O78": [8.52, 1.05, 3.35], "O79": [5.72, 9.39, 7.47], "O80": [10.39, -0.08, 5.23], "O81": [10.4, 7.07, 8.55], "O82": [3.71, 9.41, 1.6], "O83": [3.69, 10.89, 8.27], "O84": [8.41, 0.96, 10.11], "O85": [9.07, 6.34, 10.84], "O86": [3.33, 1.05, 2.92], "O87": [9.8, 9.58, 10.03], "O88": [9.45, 5.4, 2.22], "O89": [9.04, 10.43, 7.76], "Zr90": [1.86, 2.72, 3.06], "Zr91": [5.63, 7.43, 3.99], "Zr92": [5.73, 9.27, 1.1], "Zr93": [1.75, 8.39, 4.85], "Zr94": [8.14, 1.14, 1.0], "Zr95": [4.26, 9.05, 9.01], "Zr96": [6.95, 7.81, 7.28], "Zr97": [9.71, 2.69, 3.41], "Zr98": [2.29, 4.18, 0.01], "Zr99": [0.23, 2.64, 8.04], "Zr100": [0.19, 6.7, 1.95], "Zr101": [4.57, 1.44, 9.24], "Zr102": [10.38, 5.26, 9.42], "Zr103": [4.54, 5.3, 1.92], "Zr104": [7.62, 2.53, 8.98], "Zr105": [0.82, 5.32, 5.46], "Zr106": [10.43, 10.3, 3.2], "Zr107": [8.82, 0.69, 6.12], "Zr108": [1.4, 7.54, 8.45], "Zr109": [7.1, 7.05, 10.41], "Cr110": [2.95, 0.6, 6.79]}}, "gap_in_hse06_ev": 5.43, "gap_in_r2scan_ev": 4.22, "levels": [{"charges": "+3/+2", "above_valence_edge_in_hse06_ev": 0.56, "below_conduction_edge_in_hse06_ev": 4.87, "above_valence_edge_in_r2scan_ev": 0.14}, {"charges": "+2/+1", "above_valence_edge_in_hse06_ev": 0.82, "below_conduction_edge_in_hse06_ev": 4.61, "above_valence_edge_in_r2scan_ev": 0.51}, {"charges": "+1/0", "above_valence_edge_in_hse06_ev": 1.8, "below_conduction_edge_in_hse06_ev": 3.63, "above_valence_edge_in_r2scan_ev": 1.41}, {"charges": "0/−1", "above_valence_edge_in_hse06_ev": 4.1, "below_conduction_edge_in_hse06_ev": 1.33, "above_valence_edge_in_r2scan_ev": 3.55}], "vertical_levels": [{"from_charge": "+3", "to_charge": "+2", "above_valence_edge_in_hse06_ev": 2.98, "below_conduction_edge_in_hse06_ev": 2.46}, {"from_charge": "+2", "to_charge": "+1", "above_valence_edge_in_hse06_ev": 2.1, "below_conduction_edge_in_hse06_ev": 3.33}, {"from_charge": "+1", "to_charge": "+2", "above_valence_edge_in_hse06_ev": -0.39, "below_conduction_edge_in_hse06_ev": 5.83, "notes_on_hse06": ["Here it lies within the valence band."]}, {"from_charge": "+1", "to_charge": "0", "above_valence_edge_in_hse06_ev": 3.24, "below_conduction_edge_in_hse06_ev": 2.19}, {"from_charge": "0", "to_charge": "+1", "above_valence_edge_in_hse06_ev": 0.51, "below_conduction_edge_in_hse06_ev": 4.92}, {"from_charge": "0", "to_charge": "−1", "above_valence_edge_in_hse06_ev": 5.56, "below_conduction_edge_in_hse06_ev": -0.13, "notes_on_hse06": ["Here it lies within the conduction band."]}, {"from_charge": "−1", "to_charge": "0", "above_valence_edge_in_hse06_ev": 2.53, "below_conduction_edge_in_hse06_ev": 2.91}], "u_by_charge_in_hse06_ev": {"+1": 0.98, "0": 2.3}, "states_in_hse06": [{"charge": "+3", "unpaired_electrons": 2, "lowest_of_the_charges_tried_at_fermi_levels": "below 0.56 eV", "formation_energy_in_r2scan_ev": 0.48, "correction_included_in_hse06_ev": 1.1, "bonds_of_the_added_Cr": "O at 1.73, O at 1.77, O at 1.79, O at 1.80, O at 2.06 Å", "new_bonds_between_anions": ["O31–O72 at 1.43 Å"], "atoms_with_most_spin": [{"atom": "Cr110", "spin": 1.85}], "other_minima": [{"uncorrected_energy_over_this_in_hse06_ev": 0.17, "unpaired_electrons": 0}, {"uncorrected_energy_over_this_in_hse06_ev": 0.48, "unpaired_electrons": 2}], "unpaired_electrons_tried_in_either_method": [0, 2], "starts": {"HSE06": 3, "r²SCAN": 14}, "largest_force_ev_per_angstrom": 0.022, "relaxed_positions_of_atoms_that_moved_over_0.15_angstrom": {"Al8": [0.19, 9.79, 6.49], "Al15": [3.06, 3.79, 6.21], "O25": [0.24, 1.06, 9.43], "O28": [10.76, 8.7, 4.69], "O29": [8.62, 9.68, 3.93], "O31": [3.2, 2.17, 7.34], "O47": [1.32, 3.91, 6.74], "O50": [6.18, 1.17, 7.98], "O64": [3.01, 1.84, 10.17], "O72": [1.91, 1.54, 7.21], "O78": [8.64, 1.03, 3.49], "O80": [10.68, 0.09, 5.34], "Zr92": [5.75, 9.19, 1.25], "Zr93": [1.85, 8.25, 4.65], "Zr95": [4.3, 8.84, 9.04], "Zr99": [0.14, 2.76, 8.01], "Zr100": [0.08, 6.73, 1.86], "Zr101": [4.73, 1.17, 9.56], "Cr110": [2.98, 0.21, 6.74]}}, {"charge": "+2", "unpaired_electrons": 1, "carriers": "on or beside the defect", "lowest_of_the_charges_tried_at_fermi_levels": "above 0.56 eV and below 0.82 eV", "formation_energy_in_r2scan_ev": 0.62, "correction_included_in_hse06_ev": 0.54, "bonds_of_the_added_Cr": "O at 1.66, O at 1.70, O at 1.71, O at 1.86, O at 2.13 Å", "atoms_with_most_spin": [{"atom": "Cr110", "spin": 1.07}], "other_minima": [{"uncorrected_energy_over_this_in_hse06_ev": 0.4, "unpaired_electrons": 3}, {"uncorrected_energy_over_this_in_hse06_ev": 0.78, "unpaired_electrons": 3}, {"uncorrected_energy_over_this_in_hse06_ev": 1.78, "unpaired_electrons": 1}], "unpaired_electrons_tried_in_either_method": [1, 3], "starts": {"HSE06": 4, "r²SCAN": 14}, "largest_force_ev_per_angstrom": 0.034, "relaxed_positions_of_atoms_that_moved_over_0.15_angstrom": {"Al8": [0.39, 10.14, 6.55], "O28": [10.8, 8.77, 4.76], "O64": [3.01, 1.9, 10.19], "O72": [1.32, 0.88, 7.12], "O80": [10.49, 0.09, 5.19], "Zr101": [4.71, 1.3, 9.46]}}, {"charge": "+1", "unpaired_electrons": 2, "carriers": "on or beside the defect", "lowest_of_the_charges_tried_at_fermi_levels": "above 0.82 eV and below 1.80 eV", "formation_energy_in_r2scan_ev": 1.13, "correction_included_in_hse06_ev": 0.17, "bonds_of_the_added_Cr": "O at 1.75, O at 1.80, O at 1.81, O at 1.87, O at 2.17 Å", "atoms_with_most_spin": [{"atom": "Cr110", "spin": 1.93}], "unpaired_electrons_tried_in_either_method": [0, 2], "starts": {"HSE06": 1, "r²SCAN": 10}, "largest_force_ev_per_angstrom": 0.036, "relaxed_positions_of_atoms_that_moved_over_0.15_angstrom": {"O41": [3.0, 2.57, 4.91], "Zr101": [4.66, 1.34, 9.4], "Cr110": [2.98, 0.77, 6.79]}}, {"charge": "0", "unpaired_electrons": 3, "carriers": "on or beside the defect", "lowest_of_the_charges_tried_at_fermi_levels": "above 1.80 eV and below 4.10 eV", "formation_energy_in_r2scan_ev": 2.54, "bonds_of_the_added_Cr": "O at 1.88, O at 1.93, O at 1.93, O at 1.94, O at 2.04 Å", "atoms_with_most_spin": [{"atom": "Cr110", "spin": 2.79}], "unpaired_electrons_tried_in_either_method": [1, 3], "starts": {"HSE06": 1, "r²SCAN": 10}, "largest_force_ev_per_angstrom": 0.025, "relaxed_positions_of_atoms_that_moved_over_0.15_angstrom": {"O41": [3.01, 2.56, 4.92], "O72": [1.1, 1.02, 7.22]}}, {"charge": "−1", "unpaired_electrons": 4, "carriers": "on or beside the defect", "lowest_of_the_charges_tried_at_fermi_levels": "above 4.10 eV", "formation_energy_in_r2scan_ev": 6.09, "correction_included_in_hse06_ev": 0.03, "bonds_of_the_added_Cr": "O at 1.98, O at 2.00, O at 2.03, O at 2.07, O at 2.19 Å", "atoms_with_most_spin": [{"atom": "Cr110", "spin": 3.64}], "other_minima": [{"uncorrected_energy_over_this_in_hse06_ev": 0.78, "unpaired_electrons": 2, "carriers": "some trapped elsewhere in the film"}], "unpaired_electrons_tried_in_either_method": [0, 2, 4], "starts": {"HSE06": 2, "r²SCAN": 13}, "largest_force_ev_per_angstrom": 0.026, "relaxed_positions_of_atoms_that_moved_over_0.15_angstrom": {"O39": [1.83, 9.94, 6.09], "O50": [6.5, 1.18, 7.81], "O59": [4.45, 0.26, 5.51], "O72": [0.97, 1.01, 7.23], "O83": [4.09, 10.91, 8.13], "Zr101": [4.55, 1.53, 9.09], "Cr110": [2.79, 0.65, 6.55]}}]}